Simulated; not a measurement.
{"formula": "AgCdInSe3", "space_group": "Cm", "property": "point defect", "of": {"defect": "Cd on In's site"}, "method": {"name": "r²SCAN+rVV10 supercell at one k-point, searched from several starting structures in PBEsol, corrected for its size, and set against HSE06's band edges", "program": "VASP 6.6.1, with our DFT code for the band edges and the permittivity, and pydefect 0.10.1 for the correction", "known_error": "This sort of defect wasn't checked systematically, but donors' levels deeper than 0.1 eV were 0.4 eV from measured ones on average, and anion vacancies' 0.6 eV; formation energies were 0.5 eV off for Schottky and Frenkel pairs, nearly all in halides, and a like calculation of neutral oxygen vacancies was 0.8 eV off."}, "notes": ["Charges from +1 to −1 were calculated, in a supercell of 48 atoms whose images lie 10.5 Å apart. There, at one mean-value k-point, away from Γ, VASP relaxed seven defect structures with PBEsol, and then, with r²SCAN+rVV10, the best at each charge that the defect held. A relaxation stops, often at its first step in the second functional, once it is predicted to gain under 4 meV more in the first or 8 meV in the second, and that gain is counted. One that runs out of steps may have up to 50 meV left. The size correction (after Kumagai and Oba) uses a static permittivity of 10.0 to 11.1 by axis, from our DFT code's perturbation theory with r²SCAN. That functional gives this crystal a direct gap of only 0.22 eV, so the permittivity is a rough one, from a coarse k-mesh that avoids the points of high symmetry.", "The remaining notes are on the crystal's structure and ground state.", "r²SCAN+rVV10 puts Cu's and Ag's filled d levels too high, so such a compound's gap is typically 0.6 to 1.1 eV too narrow, and can close."], "caution": "Some of these results are doubtful; see the notes after them.", "values": {"host_band_gap_eV": 0.74, "stable_charges": [0, -1], "further_charges_may_be_stable": true, "transition_levels": [{"charges": "0/-1", "above_valence_band_eV": null, "below_conduction_band_eV": null}], "formation_energy_with_fermi_level_at_valence_band_top_eV": {"+1": 1.41, "0": 0.58, "-1": 0.76}, "formation_energy_with_fermi_level_in_mid_gap_eV": 0.39, "growth_for_these_energies": {"favours_the_defect": "most", "chemical_potentials_from_elements_at_0_K_eV": {"Cd": -1.4, "In": -1.73}, "in_equilibrium_with": ["the phases into which the crystal would decompose, in its place", "solid CdSe from the Materials Project", "solid AgInSe₂ from the Materials Project", "solid AgSe₂ (structure by analogy)", "solid Ag₂Se from the Materials Project"]}, "opposite_growth": {"chemical_potentials_from_elements_at_0_K_eV": {"Cd": -1.01, "In": -1.1}, "in_equilibrium_with": ["the phases into which the crystal would decompose, in its place", "elemental Ag", "solid CdSe from the Materials Project", "solid AgInSe₂ from the Materials Project", "solid CdIn₂Se₄ from the Materials Project"], "adds_to_formation_energy_eV": 0.23}, "unpaired_electrons": {"0": 1, "-1": 0}}, "structure": {"cell": {"a": 14.222, "b": 4.262, "c": 6.125, "beta": 115.62}, "sites": [["Ag", "2a", 0, 0, 0], ["Cd", "2a", 0.3344, 0, 0.3319], ["In", "2a", 0.6626, 0, 0.6458], ["Se", "2a", 0.1652, 0, 0.9042], ["Se", "2a", 0.4988, 0, 0.2459], ["Se", "2a", 0.831, 0, 0.5826]], "relaxed_in": "r²SCAN+rVV10", "starting_structure": "a calculated one, made by putting other elements into a structure from the Materials Project or the Crystallography Open Database and relaxing it with the learned potential PET-OMat"}, "ground_state": {"method": "r²SCAN+rVV10", "program": "our DFT code", "energy_above_hull_meV_per_atom": 14, "magnetic_order": "none"}, "notes_on_the_results": {"notes": ["Aligned by the mean electrostatic potential, HSE06's valence-band top lies 0.35 eV below r²SCAN+rVV10's, and its conduction-band bottom 0.23 eV above r²SCAN+rVV10's, whose gap is 0.16 eV with the supercell's settings. Unless it is said below, a deep level stays put while those edges move, so its depth changes by that edge's shift.", "It isn't clear whether one of its orbitals shifts with a band edge from r²SCAN to HSE06, which leaves its donor level and its acceptor level unsettled.", "At a charge of −1, it has 4 Se at 2.58 to 2.69 Å, where In had 4 Se at 2.55 to 2.65 Å. At a charge of 0, with one unpaired electron and 48% of the atoms' spin on three Se and two Ag, it has 4 Se at 2.61 to 2.68 Å, where In had 4 Se at 2.55 to 2.65 Å.", "These energies put the crystal 14 meV per atom above its competing phases of other formulas, which is within the functional's error, so it is taken as level with them, which narrows the chemical potentials' range or fixes them.", "The following capture's numbers are only for information, and aren't settled, since its level may in truth be shallow. At a charge of 0 the defect can capture an electron from the conduction-band bottom, which frees 0.56 eV. The atoms then move, by 0.9 amu^½ Å in mass-weighted distance, and give 0.07 eV to phonons, so the emission peaks at 0.49 eV. Of that relaxation, 0.05 eV is the correction for the cell's size, mostly for the ions' polarisation beyond it. The motion and its forces are only those within the cell. They relax too little within the cell for the phonons' energy to be told from noise, but by a classical estimate the band is 0.14 eV wide at half its height at 300 K. As it came, that energy is 20 meV, for a Huang–Rhys factor of 3.3, which is only for information. The two states' parabolas cross 0.92 eV up, which is the classical barrier to capture without light. Any error in HSE06's gap passes into these energies.", "These further numbers aren't settled. At a charge of 0 the search for a trapped hole found one that is bound by 0.18 eV, but only 20% of it lies on its leading atom. The distortion that traps the hole costs 0.10 eV, so that its light would peak at 0.46 eV.", "These numbers aren't settled, and are only for information. Counted from the valence-band top, the runs put the level (0/−1) at 0.18 eV.", "At a charge of +1, where it isn't stable, the last carriers may be the band's own, which only so small a cell holds near the defect. Only the nearest neighbours are listed, so longer bonds may be left out."]}, "run_times": {"this_property": ["Our DFT code, r²SCAN single point, 2 runs (6 atoms): 9 s (60 k-points) and 12 s (243 k-points) on 4 vCPUs.", "Our DFT code, r²SCAN single point with band energies, 4 runs (6 atoms, 135 k-points): from 10 s (bands at 5 k-points) to 32 s (bands at 205 k-points) on 4 vCPUs, summing to 80 s.", "Our DFT code, HSE06 single point with band energies, 2 runs (6 atoms, 135 k-points): 2.5 min (bands at 1 k-point) and 3.6 min (bands at 5 k-points) on 16 vCPUs (AMD EPYC).", "Our DFT code, HSE06 single point (6 atoms, 135 k-points): 2.6 min on 16 vCPUs (AMD EPYC).", "Our DFT code, r²SCAN DFPT permittivity and Born charges with their ground state (6 atoms, 48 k-points): 3.6 min on 4 vCPUs (AMD EPYC).", "Our DFT code, r²SCAN DFPT Γ-point phonons with their ground state (6 atoms, 48 k-points): 4.3 min on 16 vCPUs (AMD EPYC).", "pydefect, finite-size charge corrections, 14 runs: 2 to 3 s each on 4 vCPUs (AMD EPYC), summing to 35 s.", "Its runs, timed or not, include those on the perfect crystal, and any on an element, but not those behind its hull of competing phases."]}}